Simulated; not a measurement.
{"formula": "MgHfAgIn", "space_group": "P4mm", "property": "orbital make-up of the electronic states", "method": {"name": "r²SCAN, with Löwdin's projections of the states", "program": "our DFT code", "known_error": "In our tests on 61 crystals, our DFT code and VASP agreed within 0.05 eV on a centre and 1 point on a share nine times in ten, but another choice of orbitals often changes a share by 10 to 60% of itself, and typically moves a centre by 0.1 eV, or by 0.3 for an early metal's d and 0.7 for a metal's p."}, "notes": ["Our DFT code projects the states on free atoms' orbitals, made orthogonal by Löwdin's method, and our own script averages over energy, so counts and shares are approximate.", "A shell's centre is the mean energy of the middle 80% of its filled states, over all its element's atoms, and its marks are the means around their 10% and 90% points. Its count includes its share of the bonds, so a formally empty shell has one too.", "Energies are from the Fermi level, and states are counted down to −12 eV, or −17 for Hf 5d, In 5s and In 5p. A shell may have gaps between its marks, so its centre is a mean and needn't be a level. Weight in a distant band can pull a mark far out, and the centre too.", "Densities of states are of both spins, and are converged to about 5%, except beside narrow peaks and in dips. Those at the Fermi level are averaged over about 0.1 eV, so beside a steep edge they take in its tail.", "The rest of the states lies in shells that aren't named, such as most elements' outer s, or in no orbital, as between the atoms. Most metals' empty p shells aren't projected on, so their neighbours' counts and shares take in part of that weight.", "These states are calculated without spin–orbit coupling, which would split Hf 5d and In 5p."], "values": {"filled_shells": {"Hf 5d": {"electrons_per_atom": 3.2, "centre_eV": -1.78, "lower_mark_eV": -5.4, "upper_mark_eV": -0.2}, "Ag 4d": {"electrons_per_atom": 9.8, "centre_eV": -5.43, "lower_mark_eV": -6.0, "upper_mark_eV": -4.6}, "In 5s": {"electrons_per_atom": 1.2, "centre_eV": -5.97, "lower_mark_eV": -8.8, "upper_mark_eV": -2.0}, "In 5p": {"electrons_per_atom": 2.6, "centre_eV": -3.07, "lower_mark_eV": -6.9, "upper_mark_eV": -0.8}}, "states_at_the_fermi_level_per_eV_per_atom": 0.5, "mean_states_per_eV_per_atom_in_ranges_from_the_fermi_level": {"−1.5 to 0 eV": 0.54, "−0.3 to 0 eV": 0.57, "0 to 0.3 eV": 0.42, "0 to 1.5 eV": 0.37}, "shares_at_the_fermi_level_percent": {"Hf 5d": 57, "In 5p": 14, "In 5s": 5, "Ag 4d": 4, "the rest": 21}, "states_at_the_fermi_level_per_eV_per_atom_of_its_element": {"Hf 5d": 1.13, "Ag 4d": 0.074, "In 5s": 0.1, "In 5p": 0.28}}, "structure": {"cell": {"a": 3.193, "c": 7.899}, "sites": [["Mg", "1a", 0, 0, 0], ["Hf", "1a", 0, 0, 0.4593], ["Ag", "1b", 0.5, 0.5, 0.2147], ["In", "1b", 0.5, 0.5, 0.7262]], "relaxed_in": "r²SCAN", "starting_structure": "a calculated one from the Alexandria database"}, "ground_state": {"method": "r²SCAN", "program": "our DFT code", "energy_above_hull_meV_per_atom": 97, "magnetic_order": "none"}, "notes_on_the_results": {"notes": ["Within 1.5 eV of the Fermi level the density of states, per eV and atom and averaged over about 0.1 eV, is highest (0.70) at −0.40 eV. It stays above half of that from −2.93 to +0.97 eV, which reaches beyond those 1.5 eV. Within 1.5 eV of the Fermi level it is lowest (0.23) at +1.15 eV."]}, "run_times": {"this_property": ["Our DFT code, r²SCAN single point with density of states (4 atoms, 605 k-points, 3,969-point k-mesh for the density of states): 29 s on 4 vCPUs (AMD EPYC)."]}}